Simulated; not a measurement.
{"formula": "Fe2SnSb2", "space_group": "C2/c", "property": "plasma frequency and Fermi velocity", "method": {"name": "r²SCAN", "program": "The DFT code and BoltzTraP2 26.3.1", "known_error": "In our tests on 28 metals, its plasma frequencies missed the measured ones by 13% in the median and were mostly too high, most of all in the magnets Fe and FeSn, at 1.7 and 2.6 times the measured."}, "notes": ["BoltzTraP2 interpolated the bands from 2112 irreducible k-points. The sums over the Fermi surface are at 300 K, without spin–orbit coupling. The plasma frequency is Drude's, unscreened. All electrons are taken to have one mean free path λ, which isn't calculated. Correlations that make electrons heavier are left out.", "These are the figures of the magnetic order that is given, and can change much with that order.", "The remaining notes are on the crystal's structure and ground state.", "r²SCAN puts the magnetic metals Cr, Fe and Co too low in energy beside many of their compounds, so one that has been made can seem unstable, most of all where that element is among its competing phases.", "r²SCAN can give a metal moments that are too large, or that the real one lacks, and can choose the wrong order."], "values": {"plasma_frequency_eV": 2.21, "rms_fermi_velocity_1e5_m_per_s": 2.57, "resistivity_times_mean_free_path_1e-16_ohm_m2": 28.7, "lowest_plasma_frequency_eV": 1.93, "highest_plasma_frequency_eV": 2.4, "resistivity_times_mean_free_path_along_best_axis_1e-16_ohm_m2": 24.6, "resistivity_times_mean_free_path_along_worst_axis_1e-16_ohm_m2": 35.0}, "structure": {"cell": {"a": 11.45, "b": 6.902, "c": 6.56, "beta": 125.78}, "sites": [["Fe", "8f", 0.0794, 0.2431, 0.4798], ["Sn", "4e", 0, 0.5947, 0.25], ["Sb", "8f", 0.1742, 0.0828, 0.236]], "relaxed_in": "r²SCAN", "starting_structure": "a calculated one from the Alexandria database"}, "ground_state": {"method": "r²SCAN", "program": "dft", "energy_above_hull_meV_per_atom": 175, "magnetic_order": "antiferromagnetic"}, "notes_on_the_results": {"notes": ["The plasma frequency is 2.40 eV at 11° from the normal to the bc plane, 2.26 at 11° from c and 1.93 along b, with a root mean square of 2.21. On their own k-mesh, these sums have 0.60 states per eV and atom at the Fermi level.", "The resistivity times λ is 24.6 × 10⁻¹⁶ Ω m² at 18° from the normal to the bc plane, 28.2 at 18° from c and 35.0 along b, with a harmonic mean of 28.7."]}, "run_times": {"this_property": ["r²SCAN single point with band energies, 9 runs (10 atoms, 432 k-points, spin-polarised): from 52 s (bands at 100 k-points) to 2.4 min (bands at 744 k-points) on 16 vCPUs, summing to 14 min.", "BoltzTraP2, band interpolation and Boltzmann transport, 4 runs (10 atoms, 10 bands): from 4 s (100 irreducible k-points) to 20 s (2,112 irreducible k-points) on 4 vCPUs (Intel Xeon), summing to 34 s.", "Together these used 3.8 vCPU-hours."]}}